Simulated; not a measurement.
{"formula": "V2FeNi9", "space_group": "P4/mmm", "property": "magnetic ground state among collinear orders", "method": {"name": "r²SCAN", "program": "dft", "known_error": "On metals of V to Ni other than oxides and halides in our tests, it told rightly whether a magnet has a net moment or is an antiferromagnet in 82 of 96, made strong magnets' net moments 14% too large on average, and gave moments to 13 of 22 that have no magnetic order. Its competing phases and elements may have used any of our builds. Put on one zero, their energies agreed within 0.13 meV per atom in nine of ten, but about one magnetic run in fifty ended in another state."}, "notes": ["The moments are spins alone, and a site's is that within a sphere whose radius is about 0.4 of its atom's shortest bond.", "A label such as Ni1 counts that element's sites, in the structure's order.", "The polarisation is averaged over about 0.1 eV.", "Moments that are too large can reverse the polarisation's sign, as they do in iron.", "r²SCAN puts the magnetic metals Cr, Fe and Co too low in energy beside many of their compounds, so one that has been made can seem unstable, most of all where that element is among its competing phases.", "In our tests r²SCAN made most magnetic metals' net moments too large, a few by over half. A weak moment can be several times too large, and even a large one may not be real."], "caution": "Some of these results are doubtful; see the notes after them.", "values": {"magnetic_order": "ferromagnetic", "kind_of_order_is_decided_in_this_method": false, "net_moment_μB_per_formula_unit": 6.14, "magnetisation_T": 0.55, "site_moments_μB": {"V": 0.57, "Fe": 3.29, "Ni1": 0.66, "Ni2": -0.05, "Ni3": -0.06, "Ni4": 0.35}, "spin_polarisation_at_fermi_level_percent": 55, "list_of_orders": [{"order": "parallel spins", "energy_meV_per_magnetic_atom": 0}, {"order": "spins opposed in none of the Fe–Fe pairs at 3.51 Å, none at 4.96 Å and half at 10.61 Å", "energy_meV_per_magnetic_atom": 0.5}, {"order": "spins opposed in none of the Fe–Fe pairs at 3.51 Å, none at 4.96 Å and all at 10.61 Å", "energy_meV_per_magnetic_atom": 0.9}, {"order": "parallel spins on Fe with V opposed", "energy_meV_per_magnetic_atom": 14.4}, {"order": "spins opposed in all of the Fe–Fe pairs at 3.51 Å, none at 4.96 Å and all at 10.61 Å", "energy_meV_per_magnetic_atom": 58}]}, "structure": {"cell": {"a": 3.511, "c": 10.605}, "sites": [["V", "2g", 0, 0, 0.3296], ["Fe", "1a", 0, 0, 0], ["Ni", "1c", 0.5, 0.5, 0], ["Ni", "2e", 0, 0.5, 0.5], ["Ni", "2h", 0.5, 0.5, 0.3349], ["Ni", "4i", 0, 0.5, 0.1678]], "relaxed_in": "r²SCAN", "starting_structure": "a calculated one from the Alexandria database"}, "ground_state": {"method": "r²SCAN", "program": "dft", "energy_above_hull_meV_per_atom": 44}, "notes_on_the_results": {"notes": ["By their coarse meshes of k-points, the list's energies can be several meV off.", "The magnetic order is undecided, since the lowest states are too close to rank with confidence. One of them has opposed spins and no net moment, and the values are for another.", "This is the lowest state found from ten collinear starts. The list's distances and energies, per magnetic atom, are from rougher runs with fewer k-points, on the structure relaxed from parallel spins. With the full k-points, and relaxed only where that promised a gain, the best other state of short period (spins opposed in none of the pairs at 3.51 Å, none at 4.96 Å and all at 10.61 Å) lies 0.9 meV per magnetic atom higher. An order that turns over less often, as with two layers up and two down, or unevenly, as with one spin in four, lies closer to parallel spins, at +0.4 meV per magnetic atom with the full k-points, but isn't counted as the best other state. The list leaves out further states, from +40 up. The atoms that count as magnetic here are all of the V, all of the Fe and 1/9 of the Ni."]}}